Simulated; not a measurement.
{"formula": "V2AlC", "space_group": "P6_3/mmc", "property": "the elastic constants, and the bulk, shear and Young's moduli", "method": {"name": "small strains, starting from the crystal as relaxed in r²SCAN+D3", "program": "our DFT code", "run_in": "r²SCAN+D3", "as_run": ["Our DFT code strained the relaxed crystal, in r²SCAN+D3."], "in_general": "The cell is strained slightly along each independent direction, its atoms are relaxed, and the elastic constants are read from the stresses, in the ground state's own method and magnetic order. The moduli are Hill's means for a dense polycrystal at 0 K. They say how a perfect crystal gives at first, and nothing of when it yields or breaks. Our DFT code, VASP or ABINIT gives the forces and stresses, and our own scripts fit the constants to them. Outside our DFT code they also relax the atoms, and they correct VASP's stress for its cutoff."}, "notes": ["Our DFT code strained the relaxed crystal, in r²SCAN+D3."], "structure": {"cell": {"a": 2.869, "c": 13.048}, "sites": [["V", "4f", "1/3", "2/3", 0.5862], ["Al", "2c", "1/3", "2/3", 0.25], ["C", "2a", 0, 0, 0]], "relaxed_in": "r²SCAN+D3", "starting_structure": "a calculated one from the Materials Project"}, "values": {"bulk_modulus_in_GPa": 194, "shear_modulus_in_GPa": 144, "Young's_modulus_in_GPa": 345}, "notes_on_the_results": {"notes": ["Elastic constants in GPa (atoms relaxed under strains of about 2%, x along a and y in the plane of a and b): C₁₁ = 365, C₁₂ = 94.5, C₁₃ = 116, C₃₃ = 361, C₄₄ = 166.", "A polycrystal, by Hill's mean: bulk modulus 194 GPa, shear modulus 144 GPa, Young's modulus 345 GPa, Poisson's ratio 0.20."]}, "run_times": {"this_calculation": ["Our DFT code, r²SCAN+D3 relaxation in a fixed cell for the elastic constants, 4 runs (8 atoms, 3,456 k-points): from 14 s (3 steps) to 95 s (4 steps) on 16 vCPUs, summing to 3.4 min."]}}